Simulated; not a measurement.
{"material": "CuPd(110) on Ni₂B(101) (CuAl₂ structure)", "family": "metal films on borides", "design": {"metal": "CuPd(110)", "substrate": "Ni2B(101)"}, "interface": "CuPd(110) on Ni₂B(101) (CuAl₂ structure)", "metal_structure": "caesium chloride", "model": "A clean film on a clean face, at 0 K. It is strained to a common cell with at least six of its atoms to a layer, and never to a smaller one or a multiple of that, even where the two lattices match, so it usually meets the face at many different sites. The work of adhesion is the work to part them, or twice the metal's surface energy if that is less. The contact angle follows from it by the Young–Dupré equation.", "method": "r²SCAN+rVV10 with PAW at 450 eV, in the DFT code. The learned potential PET-MAD searched for the face's reconstruction and the film's placing, and DFT relaxed the lowest that it found, with the ceramic's lower half held and the film's outer layers rigid. There is no dipole correction. Each material's crystal and surface energy, and an insulator's band edges, were calculated once beforehand, and aren't among this design's timed runs.", "check_against_measurements": {"summary": "The work of adhesion was compared with published wetting, mostly read at second hand (Samsonov 1973, Passerone 2006 and 2007, and others). Nearly all is of liquid drops, whose works were divided by 0.78, the median ratio of the liquids' measured tensions to the calculated surface energies. On 18 pairs, changes were 1.21 J/m² off, against 1.36 for predicting none. All 18 were calculated to wet fully, though 13 were measured at over 90°, perhaps on oxidised faces. Each value is then twice the metal's surface energy, whatever the substrate. With one disputed pair, Cu on TiB₂, the method is no better than predicting no change. The height is unchecked. Those pairs are all on TiB₂, ZrB₂ and HfB₂, so the other borides are unchecked, as are films of Sb, Bi and compounds.", "properties": {"work of adhesion": {"bar": "missed, with an error in a change of 1.21 J/m² where at most 0.45 was allowed, and 55% of signs right where 80% were needed", "least_change_taken_as_resolved": "1.3 J/m²"}}}, "warnings": ["The film is perfectly ordered, and none of its elements is let gather at a face. Its contact angle is only formal."], "work_of_adhesion_J_per_m2": 3.85, "work_to_part_J_per_m2": 3.85, "work_to_part_before_sides_relax_J_per_m2": 4.14, "work_to_part_by_PET_MAD_J_per_m2": 3.22, "given_back_as_sides_relax_J_per_m2": {"film": 0.19, "ceramic": 0.11}, "contact_angle_degrees": 14, "metal_surface_energy_J_per_m2": 1.95, "ceramic_surface_energy_mean_of_both_faces_J_per_m2": 2.85, "first_layer_above_highest_ceramic_atom_angstrom": 1.83, "first_layer_to_nearest_ceramic_atom": {"Cu–Ni": {"least_angstrom": 2.28, "mean_angstrom": 2.38, "film_atoms": 4, "film_atoms_near_the_least": 4, "near_means_within_angstrom": 0.35}, "Cu–B": {"least_angstrom": 2.19, "mean_angstrom": 2.51, "film_atoms": 4, "film_atoms_near_the_least": 3, "near_means_within_angstrom": 0.35}, "Pd–Ni": {"least_angstrom": 2.49, "mean_angstrom": 2.52, "film_atoms": 4, "film_atoms_near_the_least": 4, "near_means_within_angstrom": 0.35}, "Pd–B": {"least_angstrom": 2.17, "mean_angstrom": 2.41, "film_atoms": 4, "film_atoms_near_the_least": 3, "near_means_within_angstrom": 0.35}}, "in_the_top_angstrom_of_a_cell_of_the_bare_face": "2 Ni and 1 B", "area_angstrom2": 47.7, "film_principal_strains": [0.0281, -0.0672], "angle_as_laid_between_film_shortest_in_plane_bond_and_face_shortest_repeat_degrees": 23.0, "k_mesh": [5, 3, 1], "crystals": ["Ni₂B is indexed in I4/mcm, with a = 4.919 Å, c = 4.199 Å, as DFT relaxed it. It started from the Crystallography Open Database's entry 1511265, which PET-MAD relaxed first.", "CuPd is indexed in Pm-3m, with a = 2.966 Å, as DFT relaxed it. It started from the Crystallography Open Database's entry 9008813, which PET-MAD relaxed first."], "structure_relaxed_by_PET_MAD": {"cell_angstrom": [[2.978, 3.915, 0.0], [-9.211, 3.915, 0.0], [0.0, 0.0, 27.632]], "elements": ["Ni", "Ni", "Ni", "B", "B", "B", "Ni", "Ni", "Ni", "Ni", "Ni", "Ni", "B", "B", "B", "Ni", "Ni", "Ni", "Ni", "Ni", "Ni", "B", "B", "B", "Ni", "Ni", "Ni", "Ni", "Ni", "Ni", "B", "B", "B", "Ni", "Ni", "Ni", "Ni", "Ni", "Ni", "B", "B", "B", "Ni", "Ni", "Ni", "Ni", "Ni", "Ni", "B", "B", "B", "Ni", "Ni", "Ni", "Pd", "Pd", "Pd", "Pd", "Cu", "Cu", "Cu", "Cu", "Pd", "Pd", "Pd", "Pd", "Cu", "Cu", "Cu", "Cu", "Pd", "Pd", "Pd", "Pd", "Cu", "Cu", "Cu", "Cu", "Pd", "Pd", "Pd", "Pd", "Cu", "Cu", "Cu", "Cu"], "positions_angstrom": [[-5.827, 3.397, 5.5], [2.299, 3.397, 5.5], [-1.764, 3.397, 5.5], [-4.889, 6.822, 5.764], [0.259, 2.906, 5.764], [-3.804, 2.906, 5.764], [-3.89, 4.948, 5.913], [-7.953, 4.948, 5.913], [0.173, 4.948, 5.913], [-1.871, 5.538, 6.981], [-5.934, 5.538, 6.981], [-0.786, 1.622, 6.981], [-5.967, 7.643, 7.244], [-0.819, 3.727, 7.244], [-4.882, 3.727, 7.244], [-6.917, 3.201, 7.56], [1.209, 3.201, 7.56], [-2.854, 3.201, 7.56], [-3.942, 5.039, 8.609], [-8.004, 5.039, 8.609], [0.121, 5.039, 8.609], [-1.905, 4.539, 8.866], [-5.968, 4.539, 8.866], [-0.82, 0.624, 8.866], [-4.941, 2.716, 9.126], [-6.026, 6.631, 9.126], [-0.878, 2.716, 9.126], [-6.998, 3.292, 10.236], [1.136, 3.275, 10.225], [-2.936, 3.282, 10.21], [-3.004, 5.378, 10.483], [-7.052, 5.377, 10.496], [-1.912, 1.448, 10.476], [-5.029, 4.873, 10.735], [0.135, 0.949, 10.739], [-0.978, 4.861, 10.721], [-5.022, 2.789, 11.803], [-6.087, 6.706, 11.823], [-0.957, 2.787, 11.783], [-4.088, 6.196, 12.116], [1.073, 2.272, 12.114], [-3.026, 2.249, 12.039], [-3.084, 4.364, 12.351], [-7.107, 4.37, 12.412], [0.994, 4.365, 12.354], [-5.09, 5.011, 13.507], [0.009, 1.123, 13.432], [-1.086, 4.964, 13.435], [-5.177, 7.098, 13.79], [-0.106, 3.133, 13.694], [-4.12, 3.18, 13.766], [-3.117, 6.48, 13.887], [-7.19, 6.532, 13.892], [-2.14, 2.547, 13.808], [-2.96, 8.076, 15.812], [-9.127, 12.059, 15.507], [-5.873, 8.06, 15.739], [-5.679, 12.167, 15.375], [-4.486, 10.051, 16.141], [-1.489, 10.009, 15.826], [-7.186, 10.25, 15.837], [-10.494, 10.016, 15.713], [-2.847, 10.083, 17.996], [-2.802, 6.124, 17.88], [-6.019, 10.028, 18.045], [-8.925, 10.131, 17.837], [-4.367, 8.128, 17.943], [-1.326, 8.099, 17.845], [-7.506, 8.07, 17.829], [-7.398, 12.079, 17.628], [-2.858, 8.115, 20.035], [-9.021, 12.03, 20.035], [-5.905, 8.115, 20.035], [-5.974, 12.03, 20.035], [-4.416, 10.072, 20.035], [-1.369, 10.072, 20.035], [-7.463, 10.072, 20.035], [-10.51, 10.072, 20.035], [-2.892, 10.072, 22.132], [-2.823, 6.157, 22.132], [-5.94, 10.072, 22.132], [-8.987, 10.072, 22.132], [-4.381, 8.115, 22.132], [-1.334, 8.115, 22.132], [-7.428, 8.115, 22.132], [-7.498, 12.03, 22.132]]}, "structure_relaxed_by_DFT": {"cell_angstrom": [[2.978, 3.915, 0.0], [-9.211, 3.915, 0.0], [0.0, 0.0, 27.632]], "elements": ["Ni", "Ni", "Ni", "B", "B", "B", "Ni", "Ni", "Ni", "Ni", "Ni", "Ni", "B", "B", "B", "Ni", "Ni", "Ni", "Ni", "Ni", "Ni", "B", "B", "B", "Ni", "Ni", "Ni", "Ni", "Ni", "Ni", "B", "B", "B", "Ni", "Ni", "Ni", "Ni", "Ni", "Ni", "B", "B", "B", "Ni", "Ni", "Ni", "Ni", "Ni", "Ni", "B", "B", "B", "Ni", "Ni", "Ni", "Pd", "Pd", "Pd", "Pd", "Cu", "Cu", "Cu", "Cu", "Pd", "Pd", "Pd", "Pd", "Cu", "Cu", "Cu", "Cu", "Pd", "Pd", "Pd", "Pd", "Cu", "Cu", "Cu", "Cu", "Pd", "Pd", "Pd", "Pd", "Cu", "Cu", "Cu", "Cu"], "positions_angstrom": [[-5.827, 3.397, 5.5], [2.299, 3.397, 5.5], [-1.764, 3.397, 5.5], [-4.889, 6.822, 5.764], [0.259, 2.906, 5.764], [-3.804, 2.906, 5.764], [-3.89, 4.948, 5.913], [-7.953, 4.948, 5.913], [0.173, 4.948, 5.913], [-1.871, 5.538, 6.981], [-5.934, 5.538, 6.981], [-0.786, 1.622, 6.981], [-5.967, 7.643, 7.244], [-0.819, 3.727, 7.244], [-4.882, 3.727, 7.244], [-6.917, 3.201, 7.56], [1.209, 3.201, 7.56], [-2.854, 3.201, 7.56], [-3.942, 5.039, 8.609], [-8.004, 5.039, 8.609], [0.121, 5.039, 8.609], [-1.905, 4.539, 8.866], [-5.968, 4.539, 8.866], [-0.82, 0.624, 8.866], [-4.941, 2.716, 9.126], [-6.026, 6.631, 9.126], [-0.878, 2.716, 9.126], [-7.001, 3.29, 10.219], [1.132, 3.276, 10.213], [-2.938, 3.283, 10.198], [-2.999, 5.378, 10.473], [-7.05, 5.375, 10.485], [-1.907, 1.448, 10.463], [-5.023, 4.866, 10.727], [0.135, 0.945, 10.73], [-0.972, 4.86, 10.716], [-5.01, 2.796, 11.784], [-6.071, 6.706, 11.796], [-0.948, 2.792, 11.762], [-4.064, 6.186, 12.06], [1.096, 2.266, 12.063], [-3.004, 2.245, 12.002], [-3.066, 4.356, 12.329], [-7.089, 4.36, 12.38], [1.008, 4.356, 12.338], [-5.078, 5.004, 13.457], [0.036, 1.119, 13.379], [-1.079, 4.961, 13.395], [-5.17, 7.082, 13.744], [-0.093, 3.128, 13.661], [-4.104, 3.165, 13.723], [-3.107, 6.454, 13.846], [-7.172, 6.523, 13.848], [-2.128, 2.514, 13.77], [-2.952, 8.091, 15.744], [-9.149, 12.028, 15.426], [-5.878, 8.029, 15.669], [-5.642, 12.19, 15.313], [-4.511, 10.034, 16.074], [-1.456, 10.013, 15.768], [-7.135, 10.269, 15.75], [-10.523, 9.991, 15.655], [-2.841, 10.054, 17.9], [-2.809, 6.117, 17.803], [-6.037, 10.009, 17.966], [-8.912, 10.108, 17.728], [-4.38, 8.114, 17.86], [-1.312, 8.075, 17.763], [-7.501, 8.037, 17.769], [-7.413, 12.071, 17.578], [-2.864, 8.104, 19.939], [-9.027, 12.02, 19.939], [-5.911, 8.104, 19.939], [-5.98, 12.02, 19.939], [-4.422, 10.062, 19.939], [-1.374, 10.062, 19.939], [-7.469, 10.062, 19.939], [-10.516, 10.062, 19.939], [-2.898, 10.062, 22.036], [-2.829, 6.146, 22.036], [-5.945, 10.062, 22.036], [-8.992, 10.062, 22.036], [-4.387, 8.104, 22.037], [-1.34, 8.104, 22.037], [-7.434, 8.104, 22.037], [-7.503, 12.02, 22.037]]}, "run_times": ["search of a film's placings with PET-MAD (86 atoms): 74 s on 16 vCPUs (AMD EPYC).", "r²SCAN+rVV10 relaxation of a slab, 5 runs (32 to 86 atoms): 58 to 188 s each on 16 vCPUs (AMD EPYC, Intel Xeon)."]}